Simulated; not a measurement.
{"formula": "ZnScCrS4", "space_group": "Imma", "property": "band gap", "method": {"name": "HSE06, without phonons or spin–orbit coupling", "program": "dft", "known_error": "In our tests on 44 magnetic insulators of 3d metals, HSE06 missed the measured gap, mostly an edge of absorption, by 0.7 eV on average, and was usually too wide."}, "notes": ["Whether the gap is direct is judged in the zone of the magnetic cell, which is twice as large as the crystal's primitive cell and folds its bands.", "HSE06 can open a false gap in a magnetic chalcogenide, pnictide or intermetallic compound of V, Cr, Fe, Co or Ni that is really a metal, or make a real gap far too wide: in one of our tests three times the measured one.", "The remaining notes are on the crystal's structure and ground state.", "r²SCAN can choose the wrong magnetic order, or give one to a crystal that really has none."], "values": {"band_gap_eV": 2.03, "gap_type": "direct", "least_direct_gap_eV": 2.03}, "structure": {"cell": {"a": 7.238, "b": 7.263, "c": 10.244}, "sites": [["Zn", "4e", 0, 0.25, 0.6281], ["Sc", "4c", 0.25, 0.25, 0.25], ["Cr", "4a", 0, 0, 0], ["S", "8h", 0, 0.0058, 0.237], ["S", "8i", 0.2279, 0.25, 0.9999]], "relaxed_in": "r²SCAN", "starting_structure": "a calculated one from the Alexandria database"}, "ground_state": {"method": "r²SCAN", "program": "dft", "energy_above_hull_meV_per_atom": 30, "band_gap_eV": 1.37, "magnetic_order": "antiferromagnetic"}, "run_times": {"this_property": ["HSE06 single point with band energies (28 atoms, 18 k-points, bands at 6 k-points, spin-polarised): 93 s on 16 vCPUs (AMD EPYC)."]}}